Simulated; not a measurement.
{"formula": "Mg2RhPd9", "space_group": "P4/mmm", "property": "plasma frequency and Fermi velocity", "method": {"name": "r²SCAN", "program": "The DFT code and BoltzTraP2 26.3.1", "known_error": "In our tests on 28 metals, its plasma frequencies missed the measured ones by 13% in the median and were mostly too high, most of all in the magnets Fe and FeSn, at 1.7 and 2.6 times the measured."}, "notes": ["BoltzTraP2 interpolated the bands from 6936 irreducible k-points. The sums over the Fermi surface are at 300 K, without spin–orbit coupling. The plasma frequency is Drude's, unscreened. All electrons are taken to have one mean free path λ, which isn't calculated. Correlations that make electrons heavier are left out.", "These are the figures of the magnetic order that is given, and can change much with that order.", "The remaining notes are on the crystal's structure and ground state.", "r²SCAN can give a metal moments that are too large, or that the real one lacks, and can choose the wrong order."], "caution": "The crystal's structure or ground state is in some doubt; see the notes after the results.", "structure": {"cell": {"a": 3.903, "c": 11.817}, "sites": [["Mg", "2g", 0, 0, 0.334], ["Rh", "1a", 0, 0, 0], ["Pd", "1c", 0.5, 0.5, 0], ["Pd", "2e", 0, 0.5, 0.5], ["Pd", "2h", 0.5, 0.5, 0.3318], ["Pd", "4i", 0, 0.5, 0.164]], "relaxed_in": "r²SCAN", "starting_structure": "a calculated one from the Alexandria database"}, "values": {"plasma_frequency_eV": 3.34, "rms_fermi_velocity_1e5_m_per_s": 2.46, "resistivity_times_mean_free_path_1e-16_ohm_m2": 13.5, "lowest_plasma_frequency_eV": 2.0, "highest_plasma_frequency_eV": 3.84, "resistivity_times_mean_free_path_along_best_axis_1e-16_ohm_m2": 10.7, "resistivity_times_mean_free_path_along_worst_axis_1e-16_ohm_m2": 28.7}, "ground_state": {"method": "r²SCAN", "program": "dft", "energy_above_hull_meV_per_atom": 38, "magnetic_order": "antiferromagnetic", "kind_of_order_is_decided_in_this_method": false}, "notes_on_the_results": {"notes": ["The plasma frequency is 3.84 eV in the ab plane and 2.00 along c, with a root mean square of 3.34. On their own k-mesh, these sums have 1.06 states per eV and atom at the Fermi level.", "The resistivity times λ is 10.7 × 10⁻¹⁶ Ω m² in the ab plane and 28.7 along c, with a harmonic mean of 13.5.", "The remaining notes are on the crystal's structure and ground state.", "The magnetic order is undecided, since the lowest states are too close to rank with confidence.", "The ground state leaves out spin–orbit coupling, which is strong on Rh, and can change or remove the moments, and with them the order and any gap."]}, "run_times": {"this_property": ["r²SCAN single point with band energies, 72 runs (24 atoms, 324 k-points, spin-polarised): from 56 s to 6.3 min (both of those: bands at 204 k-points) on 16 vCPUs, summing to 3.0 h.", "BoltzTraP2, band interpolation and Boltzmann transport, 6 runs (24 atoms): from 6 s (46 bands, 36 irreducible k-points) to 73 s (46 bands, 2,686 irreducible k-points) on 4 vCPUs (Intel Xeon), summing to 2.1 min.", "BoltzTraP2, band interpolation and Boltzmann transport (24 atoms, 46 bands, 6,936 irreducible k-points): 5.8 min on 32 vCPUs (AMD EPYC).", "Together these used 52 vCPU-hours."]}}